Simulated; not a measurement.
{"formula": "CsKF3", "space_group": "P2_1/m", "property": "band gap", "method": {"name": "HSE06, without phonons or spin–orbit coupling", "program": "dft", "known_error": "We have no test on such magnets, and in our tests on 44 magnetic insulators of 3d metals HSE06 missed the measured gap by 0.7 eV on average."}, "notes": ["Coordinates of k are in the reciprocal axes of the conventional cell.", "The remaining notes are on the crystal's structure and ground state.", "r²SCAN can choose the wrong magnetic order, or give one to a crystal that really has none."], "caution": "The crystal's structure or ground state is in some doubt; see the notes after the results.", "values": {"band_gap_eV": 3.24, "gap_type": "direct", "valence_top_at": "zone-boundary point k = (0.5, 0, 0)", "conduction_bottom_at": "zone-boundary point k = (0.5, 0, 0)", "least_direct_gap_eV": 3.24, "sizes_of_the_largest_moments_within_atomic_spheres_μB": {"F": 0.51}}, "structure": {"cell": {"a": 4.212, "b": 5.571, "c": 8.984, "beta": 98.95}, "sites": [["Cs", "2e", 0.1518, 0.25, 0.1502], ["K", "2e", 0.2847, 0.25, 0.5842], ["F", "2e", 0.5372, 0.25, 0.8986], ["F", "2e", 0.7222, 0.25, 0.3958], ["F", "2e", 0.8484, 0.25, 0.7589]], "relaxed_in": "r²SCAN", "starting_structure": "a calculated one from the Alexandria database"}, "ground_state": {"method": "r²SCAN", "program": "dft", "energy_above_hull_meV_per_atom": 37, "band_gap_eV": 1.47, "magnetic_order": "ferromagnetic", "kind_of_order_is_decided_in_this_method": false}, "notes_on_the_results": {"notes": ["Both edges belong to the minority spin.", "The remaining notes are on the crystal's structure and ground state.", "The crystal's relaxation began in space group Cmcm with 10 atoms in the primitive cell, and didn't keep that symmetry.", "The magnetic order is undecided, since the lowest states are too close to rank with confidence."]}, "run_times": {"this_property": ["HSE06 single point with band energies (10 atoms, 36 k-points, bands at 7 k-points, spin-polarised): 33 s on 16 vCPUs (Intel Xeon)."]}}